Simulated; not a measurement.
{"material": "amorphous Ga₀.₉Be₀.₁O₁.₀₅N₀.₂₆ on GaN", "family": "amorphous insulators on GaN and silicon carbide", "design": {"channel": "GaN", "host": "Ga", "guest": "Be", "share": 0.1, "nitrogen": 0.2}, "what": "one periodic stack of amorphous Ga₀.₉Be₀.₁O₁.₀₅N₀.₂₆ and GaN(0001), with two interfaces", "formula": "Be6Ga173H18N137O69", "method": "Quenched from the melt with the learned potential PET-MAD, and partly relaxed in r²SCAN with the channel's inner planes held. The barriers use this stack's line-up, HSE06 edges for the channel, and dielectric-dependent PBE0 edges for the vibrating glass. The channel is two mirrored halves, whose backs are capped with hydrogen and face each other across a gap.", "check_against_measurements": {"summary": "Barriers for holes were compared with 18 photoemission values from three groups, mostly of simple oxides on GaN. A change of insulator within one group's values was 0.63 eV off, against 1.03 eV for predicting no change, but among the metal oxides alone it was hardly better than predicting no change. Barriers for electrons failed the same check (1.6 eV off, no better than no change), and oxynitrides, the interface's own dipole and the other properties are unchecked.", "properties": {"barrier for holes": {"bar": "missed, with an error in a change of 0.63 eV, where 0.5 was allowed and predicting no change gives 1.03", "least_change_taken_as_resolved": "0.65 eV"}}, "failed": {"barrier for electrons": "an error in a change of 1.63 eV, against a bar of 0.50 and 1.60 for predicting no change"}}, "known_limit": "Against 12 measured cases on GaN and SiC, ten of this method's conduction edges were within about 0.8 eV, as often high as low. MgO's was about 3 eV too low, and that of an oxide of Al and Ti 1.5 eV too high. So a change in the barrier for electrons between insulators was no better than predicting none.", "caveats": ["By our own rule, a cell is partly crystallised if its cations' strongest Bragg peak is over half a perfect crystal's. Glassy ones have 0.15 to 0.4 of it, and some lie between.", "The hybrid's gaps of these glasses can miss those of real films by about 2 eV either way. Silica's is 9.9 eV against a measured 8.9 (Afanas'ev and Stesmans, 2000), and MgO's barriers on GaN are 2.3 eV for holes and 0.1 for electrons, against a measured 1.2 and 2.8 (Supardan and colleagues, 2019)."], "against_photoemission": "This very pair wasn't compared. In the check's Ga₂O₃ on GaN, the insulator's conduction edge over the channel's valence edge is 0.38 eV below one group's measured value, and the barrier for holes is within 0.1 eV of one group's measured value. Nitrogen moves the valence edge, and this design may miss by another amount.", "quench_ps": 14.7, "partly_crystallised": false, "strongest_bragg_peak_of_the_cations": 0.241, "barriers_ev": {"electrons": 0.561, "holes": 0.326}, "r2scan_gap_at_one_k_point_ev": 1.554, "largest_force_left_ev_angstrom": 0.281, "structure_from_learned_potential": {"lattice_angstrom": [[9.567, 5.524, 0.0], [-9.567, 5.524, 0.0], [0.0, 0.0, 47.49]], "sites_fractional": [["Ga", 0.005, 0.4985, 0.5925], ["Ga", 0.169, 0.8333, 0.5892], ["Ga", 0.0022, 0.0002, 0.5916], ["Ga", 0.1659, 0.3273, 0.5894], ["Ga", 0.3347, 0.6602, 0.5893], ["Ga", 0.3361, 0.1665, 0.5893], ["Ga", 0.4977, 0.4949, 0.5903], ["Ga", 0.6767, 0.8319, 0.5905], ["Ga", 0.5003, 0.9919, 0.588], ["Ga", 0.6643, 0.3308, 0.5884], ["Ga", 0.8354, 0.659, 0.5957], ["Ga", 0.8345, 0.1735, 0.5901], ["N", 0.1697, 0.665, 0.5775], ["N", 0.3365, 0.9989, 0.5766], ["N", 0.1675, 0.1627, 0.5765], ["N", 0.3319, 0.494, 0.5764], ["N", 0.5043, 0.826, 0.5769], ["N", 0.4998, 0.3325, 0.5756], ["N", 0.6707, 0.661, 0.5789], ["N", 0.8361, 0.0045, 0.578], ["N", 0.6644, 0.1632, 0.5762], ["N", 0.8368, 0.4978, 0.5787], ["N", 0.996, 0.828, 0.5783], ["N", 0.0032, 0.3346, 0.5769], ["Ga", 0.1667, 0.666, 0.5362], ["Ga", 0.3336, 0.0, 0.5356], ["Ga", 0.1663, 0.1658, 0.5358], ["Ga", 0.3333, 0.4989, 0.5357], ["Ga", 0.5007, 0.832, 0.5357], ["Ga", 0.4997, 0.3333, 0.5353], ["Ga", 0.668, 0.6654, 0.537], ["Ga", 0.8341, 0.001, 0.5364], ["Ga", 0.6667, 0.1664, 0.5354], ["Ga", 0.8346, 0.5012, 0.5369], ["Ga", 0.9983, 0.8321, 0.5369], ["Ga", 0.0004, 0.3341, 0.536], ["N", 0.0, 0.5, 0.5226], ["N", 0.1667, 0.8333, 0.5226], ["N", 0.0, 0.0, 0.5226], ["N", 0.1667, 0.3333, 0.5226], ["N", 0.3333, 0.6667, 0.5226], ["N", 0.3333, 0.1667, 0.5226], ["N", 0.5, 0.5, 0.5226], ["N", 0.6667, 0.8333, 0.5226], ["N", 0.5, 0.0, 0.5226], ["N", 0.6667, 0.3333, 0.5226], ["N", 0.8333, 0.6667, 0.5226], ["N", 0.8333, 0.1667, 0.5226], ["Ga", 0.0, 0.5, 0.4814], ["Ga", 0.1667, 0.8333, 0.4814], ["Ga", 0.0, 0.0, 0.4814], ["Ga", 0.1667, 0.3333, 0.4814], ["Ga", 0.3333, 0.6667, 0.4814], ["Ga", 0.3333, 0.1667, 0.4814], ["Ga", 0.5, 0.5, 0.4814], ["Ga", 0.6667, 0.8333, 0.4814], ["Ga", 0.5, 0.0, 0.4814], ["Ga", 0.6667, 0.3333, 0.4814], ["Ga", 0.8333, 0.6667, 0.4814], ["Ga", 0.8333, 0.1667, 0.4814], ["N", 0.1667, 0.6667, 0.468], ["N", 0.3333, 1.0, 0.468], ["N", 0.1667, 0.1667, 0.468], ["N", 0.3333, 0.5, 0.468], ["N", 0.5, 0.8333, 0.468], ["N", 0.5, 0.3333, 0.468], ["N", 0.6667, 0.6667, 0.468], ["N", 0.8333, 1.0, 0.468], ["N", 0.6667, 0.1667, 0.468], ["N", 0.8333, 0.5, 0.468], ["N", 0.0, 0.8333, 0.468], ["N", 1.0, 0.3333, 0.468], ["Ga", 0.1667, 0.6667, 0.4267], ["Ga", 0.3333, 1.0, 0.4267], ["Ga", 0.1667, 0.1667, 0.4267], ["Ga", 0.3333, 0.5, 0.4267], ["Ga", 0.5, 0.8333, 0.4267], ["Ga", 0.5, 0.3333, 0.4267], ["Ga", 0.6667, 0.6667, 0.4267], ["Ga", 0.8333, 1.0, 0.4267], ["Ga", 0.6667, 0.1667, 0.4267], ["Ga", 0.8333, 0.5, 0.4267], ["Ga", 0.0, 0.8333, 0.4267], ["Ga", 1.0, 0.3333, 0.4267], ["N", 0.0, 0.5, 0.4133], ["N", 0.1667, 0.8333, 0.4133], ["N", 0.0, 0.0, 0.4133], ["N", 0.1667, 0.3333, 0.4133], ["N", 0.3333, 0.6667, 0.4133], ["N", 0.3333, 0.1667, 0.4133], ["N", 0.5, 0.5, 0.4133], ["N", 0.6667, 0.8333, 0.4133], ["N", 0.5, 0.0, 0.4133], ["N", 0.6667, 0.3333, 0.4133], ["N", 0.8333, 0.6667, 0.4133], ["N", 0.8333, 0.1667, 0.4133], ["Ga", 0.0, 0.5, 0.3721], ["Ga", 0.1667, 0.8333, 0.3721], ["Ga", 0.0, 0.0, 0.3721], ["Ga", 0.1667, 0.3333, 0.3721], ["Ga", 0.3333, 0.6667, 0.3721], ["Ga", 0.3333, 0.1667, 0.3721], ["Ga", 0.5, 0.5, 0.3721], ["Ga", 0.6667, 0.8333, 0.3721], ["Ga", 0.5, 0.0, 0.3721], ["Ga", 0.6667, 0.3333, 0.3721], ["Ga", 0.8333, 0.6667, 0.3721], ["Ga", 0.8333, 0.1667, 0.3721], ["N", 0.1667, 0.6667, 0.3586], ["N", 0.3333, 1.0, 0.3586], ["N", 0.1667, 0.1667, 0.3586], ["N", 0.3333, 0.5, 0.3586], ["N", 0.5, 0.8333, 0.3586], ["N", 0.5, 0.3333, 0.3586], ["N", 0.6667, 0.6667, 0.3586], ["N", 0.8333, 1.0, 0.3586], ["N", 0.6667, 0.1667, 0.3586], ["N", 0.8333, 0.5, 0.3586], ["N", 0.0, 0.8333, 0.3586], ["N", 1.0, 0.3333, 0.3586], ["H", 0.3333, 1.0, 0.3371], ["H", 0.1667, 0.1667, 0.3371], ["H", 0.3333, 0.5, 0.3371], ["H", 0.5, 0.8333, 0.3371], ["H", 0.6667, 0.6667, 0.3371], ["H", 0.6667, 0.1667, 0.3371], ["H", 0.8333, 0.5, 0.3371], ["H", 0.0, 0.8333, 0.3371], ["H", 1.0, 0.3333, 0.3371], ["Ga", 0.9998, 0.5028, 0.0018], ["Ga", 0.1577, 0.8307, 0.999], ["Ga", 0.0009, 0.0054, 0.0003], ["Ga", 0.1739, 0.3414, 0.9973], ["Ga", 0.3355, 0.6718, 0.9998], ["Ga", 0.335, 0.1653, 0.0019], ["Ga", 0.5036, 0.5046, 0.0036], ["Ga", 0.6649, 0.8366, 0.999], ["Ga", 0.4991, 0.0027, 0.9995], ["Ga", 0.6737, 0.3344, 0.0003], ["Ga", 0.8278, 0.6692, 0.0047], ["Ga", 0.8381, 0.1701, 0.9982], ["N", 0.1677, 0.6705, 0.0132], ["N", 0.3282, 0.9954, 0.0131], ["N", 0.1703, 0.1736, 0.0128], ["N", 0.3331, 0.5044, 0.0133], ["N", 0.4982, 0.837, 0.0135], ["N", 0.5032, 0.3319, 0.014], ["N", 0.6638, 0.6736, 0.0158], ["N", 0.8348, 0.0041, 0.0127], ["N", 0.67, 0.1656, 0.013], ["N", 0.8339, 0.5022, 0.0152], ["N", 0.9989, 0.8388, 0.0142], ["N", 0.0054, 0.3363, 0.0125], ["Ga", 0.1673, 0.6676, 0.0546], ["Ga", 0.3328, 0.9988, 0.0546], ["Ga", 0.1671, 0.1682, 0.0544], ["Ga", 0.3321, 0.5002, 0.0546], ["Ga", 0.5, 0.8337, 0.0544], ["Ga", 0.5009, 0.3327, 0.0551], ["Ga", 0.6661, 0.6682, 0.056], ["Ga", 0.8332, 0.0005, 0.0541], ["Ga", 0.6675, 0.1663, 0.0543], ["Ga", 0.8332, 0.4994, 0.0556], ["Ga", 0.0011, 0.835, 0.0551], ["Ga", 0.0009, 0.3331, 0.0542], ["N", 0.0, 0.5, 0.0682], ["N", 0.1667, 0.8333, 0.0682], ["N", 0.0, 0.0, 0.0682], ["N", 0.1667, 0.3333, 0.0682], ["N", 0.3333, 0.6667, 0.0682], ["N", 0.3333, 0.1667, 0.0682], ["N", 0.5, 0.5, 0.0682], ["N", 0.6667, 0.8333, 0.0682], ["N", 0.5, 0.0, 0.0682], ["N", 0.6667, 0.3333, 0.0682], ["N", 0.8333, 0.6667, 0.0682], ["N", 0.8333, 0.1667, 0.0682], ["Ga", 0.0, 0.5, 0.1094], ["Ga", 0.1667, 0.8333, 0.1094], ["Ga", 0.0, 0.0, 0.1094], ["Ga", 0.1667, 0.3333, 0.1094], ["Ga", 0.3333, 0.6667, 0.1094], ["Ga", 0.3333, 0.1667, 0.1094], ["Ga", 0.5, 0.5, 0.1094], ["Ga", 0.6667, 0.8333, 0.1094], ["Ga", 0.5, 0.0, 0.1094], ["Ga", 0.6667, 0.3333, 0.1094], ["Ga", 0.8333, 0.6667, 0.1094], ["Ga", 0.8333, 0.1667, 0.1094], ["N", 0.1667, 0.6667, 0.1229], ["N", 0.3333, 1.0, 0.1229], ["N", 0.1667, 0.1667, 0.1229], ["N", 0.3333, 0.5, 0.1229], ["N", 0.5, 0.8333, 0.1229], ["N", 0.5, 0.3333, 0.1229], ["N", 0.6667, 0.6667, 0.1229], ["N", 0.8333, 1.0, 0.1229], ["N", 0.6667, 0.1667, 0.1229], ["N", 0.8333, 0.5, 0.1229], ["N", 0.0, 0.8333, 0.1229], ["N", 1.0, 0.3333, 0.1229], ["Ga", 0.1667, 0.6667, 0.1641], ["Ga", 0.3333, 1.0, 0.1641], ["Ga", 0.1667, 0.1667, 0.1641], ["Ga", 0.3333, 0.5, 0.1641], ["Ga", 0.5, 0.8333, 0.1641], ["Ga", 0.5, 0.3333, 0.1641], ["Ga", 0.6667, 0.6667, 0.1641], ["Ga", 0.8333, 1.0, 0.1641], ["Ga", 0.6667, 0.1667, 0.1641], ["Ga", 0.8333, 0.5, 0.1641], ["Ga", 0.0, 0.8333, 0.1641], ["Ga", 1.0, 0.3333, 0.1641], ["N", 0.0, 0.5, 0.1775], ["N", 0.1667, 0.8333, 0.1775], ["N", 0.0, 0.0, 0.1775], ["N", 0.1667, 0.3333, 0.1775], ["N", 0.3333, 0.6667, 0.1775], ["N", 0.3333, 0.1667, 0.1775], ["N", 0.5, 0.5, 0.1775], ["N", 0.6667, 0.8333, 0.1775], ["N", 0.5, 0.0, 0.1775], ["N", 0.6667, 0.3333, 0.1775], ["N", 0.8333, 0.6667, 0.1775], ["N", 0.8333, 0.1667, 0.1775], ["Ga", 0.0, 0.5, 0.2188], ["Ga", 0.1667, 0.8333, 0.2188], ["Ga", 0.0, 0.0, 0.2188], ["Ga", 0.1667, 0.3333, 0.2188], ["Ga", 0.3333, 0.6667, 0.2188], ["Ga", 0.3333, 0.1667, 0.2188], ["Ga", 0.5, 0.5, 0.2188], ["Ga", 0.6667, 0.8333, 0.2188], ["Ga", 0.5, 0.0, 0.2188], ["Ga", 0.6667, 0.3333, 0.2188], ["Ga", 0.8333, 0.6667, 0.2188], ["Ga", 0.8333, 0.1667, 0.2188], ["N", 0.1667, 0.6667, 0.2322], ["N", 0.3333, 1.0, 0.2322], ["N", 0.1667, 0.1667, 0.2322], ["N", 0.3333, 0.5, 0.2322], ["N", 0.5, 0.8333, 0.2322], ["N", 0.5, 0.3333, 0.2322], ["N", 0.6667, 0.6667, 0.2322], ["N", 0.8333, 1.0, 0.2322], ["N", 0.6667, 0.1667, 0.2322], ["N", 0.8333, 0.5, 0.2322], ["N", 0.0, 0.8333, 0.2322], ["N", 1.0, 0.3333, 0.2322], ["H", 0.3333, 1.0, 0.2537], ["H", 0.1667, 0.1667, 0.2537], ["H", 0.3333, 0.5, 0.2537], ["H", 0.5, 0.8333, 0.2537], ["H", 0.6667, 0.6667, 0.2537], ["H", 0.6667, 0.1667, 0.2537], ["H", 0.8333, 0.5, 0.2537], ["H", 0.0, 0.8333, 0.2537], ["H", 1.0, 0.3333, 0.2537], ["O", 0.6061, 0.1516, 0.9099], ["O", 0.1005, 0.8651, 0.7248], ["Ga", 0.0244, 0.0165, 0.886], ["O", 0.8596, 0.9024, 0.6854], ["O", 0.1939, 0.7851, 0.7677], ["O", 0.5316, 0.9789, 0.6268], ["Ga", 0.7338, 0.4549, 0.7874], ["Be", 0.4804, 0.3183, 0.6391], ["Ga", 0.9738, 0.4071, 0.8141], ["O", 0.508, 0.4947, 0.9655], ["O", 0.6495, 0.2615, 0.8441], ["N", 0.3397, 0.6622, 0.7388], ["O", 0.7022, 0.0199, 0.7168], ["Ga", 0.109, 0.1788, 0.7589], ["Ga", 0.5882, 0.1162, 0.8732], ["N", 0.1078, 0.8079, 0.9578], ["Ga", 0.4915, 0.199, 0.6911], ["Ga", 0.9622, 0.6725, 0.8324], ["O", 0.973, 0.6247, 0.8701], ["Be", 0.1955, 0.7092, 0.7955], ["O", 0.5108, 0.0127, 0.7679], ["N", 0.5115, 0.3552, 0.923], ["Ga", 0.3219, 0.1217, 0.8507], ["N", 0.2849, 0.4761, 0.6838], ["O", 0.5145, 0.8617, 0.9064], ["Ga", 0.0478, 0.9821, 0.7034], ["N", 0.6058, 0.7405, 0.785], ["O", 0.8689, 0.9889, 0.8441], ["Ga", 0.3223, 0.4728, 0.646], ["O", 0.5099, 0.494, 0.7398], ["Ga", 0.8011, 0.2043, 0.6988], ["O", 0.1425, 0.7644, 0.8223], ["O", 0.1797, 0.8461, 0.6277], ["Ga", 0.1868, 0.3132, 0.7045], ["Ga", 0.789, 0.9193, 0.72], ["O", 0.4329, 0.3079, 0.8631], ["Ga", 0.6468, 0.1619, 0.6408], ["O", 0.3694, 0.6499, 0.6279], ["Be", 0.93, 0.3702, 0.6508], ["O", 0.8828, 0.2091, 0.9589], ["Ga", 0.3669, 0.3308, 0.9472], ["N", 0.8001, 0.2979, 0.7312], ["Ga", 0.5248, 0.8757, 0.9435], ["O", 0.024, 0.514, 0.6317], ["Ga", 0.7998, 0.1029, 0.8336], ["N", 0.8695, 0.7724, 0.8233], ["Ga", 0.3146, 0.8309, 0.8411], ["N", 0.0101, 0.0087, 0.6316], ["O", 0.3042, 0.6847, 0.8633], ["Ga", 0.631, 0.1829, 0.7504], ["Ga", 0.6205, 0.4096, 0.8466], ["O", 0.1262, 0.1535, 0.6808], ["O", 0.4846, 0.7914, 0.6789], ["N", 0.6719, 0.5656, 0.871], ["O", 0.6898, 0.8276, 0.6304], ["O", 0.5429, 0.3622, 0.6711], ["Ga", 0.0514, 0.5151, 0.8831], ["N", 0.6929, 0.3368, 0.9603], ["Ga", 0.5, 0.6554, 0.7522], ["Ga", 0.5447, 0.8181, 0.8121], ["Ga", 0.194, 0.015, 0.6465], ["O", 0.5061, 0.2312, 0.73], ["Ga", 0.4973, 0.4463, 0.891], ["O", 0.8575, 0.5848, 0.9249], ["O", 0.5829, 0.7685, 0.8511], ["O", 0.8677, 0.4961, 0.8157], ["Ga", 0.8421, 0.644, 0.8907], ["O", 0.9693, 0.1378, 0.904], ["Ga", 0.5338, 0.1919, 0.9392], ["Ga", 0.2693, 0.5641, 0.8306], ["Ga", 0.2209, 0.8745, 0.696], ["O", 0.8041, 0.6614, 0.9668], ["Ga", 0.5366, 0.1305, 0.8137], ["Ga", 0.055, 0.6862, 0.6491], ["Ga", 0.0283, 0.1705, 0.651], ["O", 0.8574, 0.426, 0.6733], ["O", 0.6208, 0.011, 0.8187], ["N", 0.3517, 0.7414, 0.8094], ["Be", 0.081, 0.7431, 0.7445], ["O", 0.1288, 0.0444, 0.8522], ["O", 0.9512, 0.2582, 0.6731], ["Ga", 0.7362, 0.4955, 0.6637], ["O", 0.0696, 0.8699, 0.6721], ["Ga", 0.6686, 0.4926, 0.9473], ["Ga", 0.2728, 0.5207, 0.9308], ["Ga", 0.0216, 0.1811, 0.9416], ["Ga", 0.5403, 0.9592, 0.696], ["O", 0.6596, 0.7414, 0.7271], ["Ga", 0.5223, 0.8127, 0.6412], ["O", 0.7837, 0.5682, 0.7019], ["O", 0.3337, 0.1504, 0.9612], ["N", 0.4157, 0.0165, 0.852], ["O", 0.1162, 0.5297, 0.7895], ["O", 0.4896, 0.01, 0.9601], ["Ga", 0.7502, 0.708, 0.7909], ["N", 0.2026, 0.3462, 0.9531], ["Ga", 0.8618, 0.3602, 0.9423], ["O", 0.9124, 0.3486, 0.9052], ["O", 0.0267, 0.0328, 0.9608], ["O", 0.622, 0.308, 0.6268], ["N", 0.851, 0.6581, 0.6386], ["Ga", 0.4603, 0.7191, 0.8828], ["O", 0.9039, 0.2284, 0.8074], ["O", 0.3054, 0.317, 0.7752], ["Be", 0.9325, 0.6882, 0.9503], ["O", 0.0425, 0.5895, 0.7326], ["O", 0.4645, 0.4516, 0.6286], ["Ga", 0.0015, 0.9792, 0.8211], ["O", 0.3412, 0.1717, 0.6284], ["O", 0.1719, 0.0513, 0.9092], ["O", 0.3837, 0.914, 0.7165], ["N", 0.6199, 0.1372, 0.6793], ["Ga", 0.311, 0.6468, 0.6963], ["O", 0.1861, 0.7051, 0.6795], ["O", 0.1084, 0.3392, 0.7391], ["O", 0.9663, 0.0322, 0.733], ["O", 0.3302, 0.4436, 0.8312], ["Ga", 0.876, 0.4727, 0.7144], ["O", 0.7642, 0.1301, 0.8702], ["Ga", 0.1603, 0.9917, 0.9444], ["Ga", 0.3705, 0.8488, 0.7536], ["O", 0.8286, 0.2313, 0.6274], ["O", 0.003, 0.5176, 0.9627], ["Ga", 0.7554, 0.7811, 0.8543], ["O", 0.1586, 0.3279, 0.6288], ["O", 0.4136, 0.5507, 0.9032], ["N", 0.8034, 0.6137, 0.7645], ["O", 0.6452, 0.2664, 0.7849], ["O", 0.5964, 0.4675, 0.8107], ["Ga", 0.7012, 0.599, 0.7318], ["Ga", 0.8654, 0.8378, 0.6499], ["Be", 0.8727, 0.1995, 0.8934], ["N", 0.1741, 0.5915, 0.9129], ["O", 0.3312, 0.685, 0.9594], ["O", 0.0803, 0.4621, 0.8472], ["O", 0.0526, 0.0632, 0.7885], ["Ga", 0.1595, 0.6791, 0.9439], ["O", 0.878, 0.8298, 0.8864], ["O", 0.3863, 0.1804, 0.8136], ["Ga", 0.3923, 0.3549, 0.8091], ["Ga", 0.4026, 0.3053, 0.7449], ["Ga", 0.1481, 0.517, 0.7512], ["O", 0.3218, 0.0531, 0.6785], ["O", 0.6544, 0.8551, 0.9617], ["O", 0.2342, 0.1994, 0.7274]]}, "structure_after_r2scan": {"lattice_angstrom": [[9.567, 5.524, 0.0], [-9.567, 5.524, 0.0], [0.0, 0.0, 47.49]], "sites_fractional": [["Ga", 0.0028, 0.4982, 0.5927], ["Ga", 0.1671, 0.833, 0.5894], ["Ga", 0.0002, 0.0001, 0.5919], ["Ga", 0.1641, 0.3271, 0.5897], ["Ga", 0.333, 0.6599, 0.5895], ["Ga", 0.3344, 0.1666, 0.5896], ["Ga", 0.496, 0.4949, 0.5906], ["Ga", 0.6741, 0.8319, 0.5907], ["Ga", 0.4987, 0.9919, 0.5882], ["Ga", 0.6622, 0.3301, 0.5886], ["Ga", 0.8332, 0.6588, 0.596], ["Ga", 0.8321, 0.1735, 0.5903], ["N", 0.168, 0.6648, 0.5776], ["N", 0.335, 0.9989, 0.5767], ["N", 0.1658, 0.1627, 0.5766], ["N", 0.3303, 0.4938, 0.5765], ["N", 0.5024, 0.8261, 0.5769], ["N", 0.4981, 0.3325, 0.5756], ["N", 0.6689, 0.6614, 0.579], ["N", 0.8341, 0.0043, 0.578], ["N", 0.6625, 0.163, 0.576], ["N", 0.8347, 0.4976, 0.5788], ["N", 0.9944, 0.8281, 0.5784], ["N", 0.0014, 0.3343, 0.577], ["Ga", 0.1665, 0.666, 0.5363], ["Ga", 0.3335, 0.0002, 0.5358], ["Ga", 0.1663, 0.166, 0.536], ["Ga", 0.333, 0.4989, 0.5358], ["Ga", 0.5007, 0.832, 0.5358], ["Ga", 0.4995, 0.3334, 0.5354], ["Ga", 0.6678, 0.6655, 0.5371], ["Ga", 0.8339, 0.0011, 0.5366], ["Ga", 0.6665, 0.1665, 0.5355], ["Ga", 0.8344, 0.5012, 0.5371], ["Ga", 0.9979, 0.8321, 0.5371], ["Ga", 0.0004, 0.3341, 0.5362], ["N", 0.0, 0.5, 0.5226], ["N", 0.1667, 0.8333, 0.5226], ["N", 0.0, 0.0, 0.5226], ["N", 0.1667, 0.3333, 0.5226], ["N", 0.3333, 0.6667, 0.5226], ["N", 0.3333, 0.1667, 0.5226], ["N", 0.5, 0.5, 0.5226], ["N", 0.6667, 0.8333, 0.5226], ["N", 0.5, 0.0, 0.5226], ["N", 0.6667, 0.3333, 0.5226], ["N", 0.8333, 0.6667, 0.5226], ["N", 0.8333, 0.1667, 0.5226], ["Ga", 0.0, 0.5, 0.4814], ["Ga", 0.1667, 0.8333, 0.4814], ["Ga", 0.0, 0.0, 0.4814], ["Ga", 0.1667, 0.3333, 0.4814], ["Ga", 0.3333, 0.6667, 0.4814], ["Ga", 0.3333, 0.1667, 0.4814], ["Ga", 0.5, 0.5, 0.4814], ["Ga", 0.6667, 0.8333, 0.4814], ["Ga", 0.5, 0.0, 0.4814], ["Ga", 0.6667, 0.3333, 0.4814], ["Ga", 0.8333, 0.6667, 0.4814], ["Ga", 0.8333, 0.1667, 0.4814], ["N", 0.1667, 0.6667, 0.468], ["N", 0.3333, 1.0, 0.468], ["N", 0.1667, 0.1667, 0.468], ["N", 0.3333, 0.5, 0.468], ["N", 0.5, 0.8333, 0.468], ["N", 0.5, 0.3333, 0.468], ["N", 0.6667, 0.6667, 0.468], ["N", 0.8333, 1.0, 0.468], ["N", 0.6667, 0.1667, 0.468], ["N", 0.8333, 0.5, 0.468], ["N", 0.0, 0.8333, 0.468], ["N", 1.0, 0.3333, 0.468], ["Ga", 0.1667, 0.6667, 0.4267], ["Ga", 0.3333, 1.0, 0.4267], ["Ga", 0.1667, 0.1667, 0.4267], ["Ga", 0.3333, 0.5, 0.4267], ["Ga", 0.5, 0.8333, 0.4267], ["Ga", 0.5, 0.3333, 0.4267], ["Ga", 0.6667, 0.6667, 0.4267], ["Ga", 0.8333, 1.0, 0.4267], ["Ga", 0.6667, 0.1667, 0.4267], ["Ga", 0.8333, 0.5, 0.4267], ["Ga", 0.0, 0.8333, 0.4267], ["Ga", 1.0, 0.3333, 0.4267], ["N", 0.0, 0.5, 0.4133], ["N", 0.1667, 0.8333, 0.4133], ["N", 0.0, 0.0, 0.4133], ["N", 0.1667, 0.3333, 0.4133], ["N", 0.3333, 0.6667, 0.4133], ["N", 0.3333, 0.1667, 0.4133], ["N", 0.5, 0.5, 0.4133], ["N", 0.6667, 0.8333, 0.4133], ["N", 0.5, 0.0, 0.4133], ["N", 0.6667, 0.3333, 0.4133], ["N", 0.8333, 0.6667, 0.4133], ["N", 0.8333, 0.1667, 0.4133], ["Ga", 0.0, 0.5, 0.3721], ["Ga", 0.1667, 0.8333, 0.3721], ["Ga", 0.0, 0.0, 0.3721], ["Ga", 0.1667, 0.3333, 0.3721], ["Ga", 0.3333, 0.6667, 0.3721], ["Ga", 0.3333, 0.1667, 0.3721], ["Ga", 0.5, 0.5, 0.3721], ["Ga", 0.6667, 0.8333, 0.3721], ["Ga", 0.5, 0.0, 0.3721], ["Ga", 0.6667, 0.3333, 0.3721], ["Ga", 0.8333, 0.6667, 0.3721], ["Ga", 0.8333, 0.1667, 0.3721], ["N", 0.1667, 0.6667, 0.3586], ["N", 0.3333, 1.0, 0.3586], ["N", 0.1667, 0.1667, 0.3586], ["N", 0.3333, 0.5, 0.3586], ["N", 0.5, 0.8333, 0.3586], ["N", 0.5, 0.3333, 0.3586], ["N", 0.6667, 0.6667, 0.3586], ["N", 0.8333, 1.0, 0.3586], ["N", 0.6667, 0.1667, 0.3586], ["N", 0.8333, 0.5, 0.3586], ["N", 0.0, 0.8333, 0.3586], ["N", 1.0, 0.3333, 0.3586], ["H", 0.3333, 1.0, 0.3371], ["H", 0.1667, 0.1667, 0.3371], ["H", 0.3333, 0.5, 0.3371], ["H", 0.5, 0.8333, 0.3371], ["H", 0.6667, 0.6667, 0.3371], ["H", 0.6667, 0.1667, 0.3371], ["H", 0.8333, 0.5, 0.3371], ["H", 0.0, 0.8333, 0.3371], ["H", 1.0, 0.3333, 0.3371], ["Ga", 0.9985, 0.5049, 0.0017], ["Ga", 0.158, 0.8309, 0.999], ["Ga", 0.9999, 0.0048, 0.0002], ["Ga", 0.1739, 0.341, 0.997], ["Ga", 0.3328, 0.6682, 0.0002], ["Ga", 0.3335, 0.1645, 0.0018], ["Ga", 0.5033, 0.5049, 0.0031], ["Ga", 0.6646, 0.8429, 0.9973], ["Ga", 0.4981, 0.0011, 0.9996], ["Ga", 0.6728, 0.3339, 0.0002], ["Ga", 0.8276, 0.6699, 0.0047], ["Ga", 0.8385, 0.1717, 0.9979], ["N", 0.1663, 0.6706, 0.0137], ["N", 0.3285, 0.9957, 0.0133], ["N", 0.1692, 0.173, 0.013], ["N", 0.333, 0.502, 0.0136], ["N", 0.497, 0.8354, 0.0132], ["N", 0.5025, 0.332, 0.0139], ["N", 0.6633, 0.6772, 0.0148], ["N", 0.835, 0.0056, 0.0126], ["N", 0.6697, 0.1652, 0.013], ["N", 0.8323, 0.502, 0.0155], ["N", 0.999, 0.8391, 0.0142], ["N", 0.0058, 0.3386, 0.0122], ["Ga", 0.167, 0.6677, 0.0546], ["Ga", 0.3327, 0.9987, 0.0545], ["Ga", 0.1668, 0.1682, 0.0543], ["Ga", 0.332, 0.4997, 0.0546], ["Ga", 0.5002, 0.8337, 0.0541], ["Ga", 0.5008, 0.3328, 0.0549], ["Ga", 0.6658, 0.6691, 0.0553], ["Ga", 0.8329, 0.0005, 0.0539], ["Ga", 0.6676, 0.1662, 0.0542], ["Ga", 0.833, 0.4994, 0.0557], ["Ga", 0.0011, 0.8352, 0.0551], ["Ga", 0.0011, 0.3334, 0.0539], ["N", 0.0, 0.5, 0.0682], ["N", 0.1667, 0.8333, 0.0682], ["N", 0.0, 0.0, 0.0682], ["N", 0.1667, 0.3333, 0.0682], ["N", 0.3333, 0.6667, 0.0682], ["N", 0.3333, 0.1667, 0.0682], ["N", 0.5, 0.5, 0.0682], ["N", 0.6667, 0.8333, 0.0682], ["N", 0.5, 0.0, 0.0682], ["N", 0.6667, 0.3333, 0.0682], ["N", 0.8333, 0.6667, 0.0682], ["N", 0.8333, 0.1667, 0.0682], ["Ga", 0.0, 0.5, 0.1094], ["Ga", 0.1667, 0.8333, 0.1094], ["Ga", 0.0, 0.0, 0.1094], ["Ga", 0.1667, 0.3333, 0.1094], ["Ga", 0.3333, 0.6667, 0.1094], ["Ga", 0.3333, 0.1667, 0.1094], ["Ga", 0.5, 0.5, 0.1094], ["Ga", 0.6667, 0.8333, 0.1094], ["Ga", 0.5, 0.0, 0.1094], ["Ga", 0.6667, 0.3333, 0.1094], ["Ga", 0.8333, 0.6667, 0.1094], ["Ga", 0.8333, 0.1667, 0.1094], ["N", 0.1667, 0.6667, 0.1229], ["N", 0.3333, 1.0, 0.1229], ["N", 0.1667, 0.1667, 0.1229], ["N", 0.3333, 0.5, 0.1229], ["N", 0.5, 0.8333, 0.1229], ["N", 0.5, 0.3333, 0.1229], ["N", 0.6667, 0.6667, 0.1229], ["N", 0.8333, 1.0, 0.1229], ["N", 0.6667, 0.1667, 0.1229], ["N", 0.8333, 0.5, 0.1229], ["N", 0.0, 0.8333, 0.1229], ["N", 1.0, 0.3333, 0.1229], ["Ga", 0.1667, 0.6667, 0.1641], ["Ga", 0.3333, 1.0, 0.1641], ["Ga", 0.1667, 0.1667, 0.1641], ["Ga", 0.3333, 0.5, 0.1641], ["Ga", 0.5, 0.8333, 0.1641], ["Ga", 0.5, 0.3333, 0.1641], ["Ga", 0.6667, 0.6667, 0.1641], ["Ga", 0.8333, 1.0, 0.1641], ["Ga", 0.6667, 0.1667, 0.1641], ["Ga", 0.8333, 0.5, 0.1641], ["Ga", 0.0, 0.8333, 0.1641], ["Ga", 1.0, 0.3333, 0.1641], ["N", 0.0, 0.5, 0.1775], ["N", 0.1667, 0.8333, 0.1775], ["N", 0.0, 0.0, 0.1775], ["N", 0.1667, 0.3333, 0.1775], ["N", 0.3333, 0.6667, 0.1775], ["N", 0.3333, 0.1667, 0.1775], ["N", 0.5, 0.5, 0.1775], ["N", 0.6667, 0.8333, 0.1775], ["N", 0.5, 0.0, 0.1775], ["N", 0.6667, 0.3333, 0.1775], ["N", 0.8333, 0.6667, 0.1775], ["N", 0.8333, 0.1667, 0.1775], ["Ga", 0.0, 0.5, 0.2188], ["Ga", 0.1667, 0.8333, 0.2188], ["Ga", 0.0, 0.0, 0.2188], ["Ga", 0.1667, 0.3333, 0.2188], ["Ga", 0.3333, 0.6667, 0.2188], ["Ga", 0.3333, 0.1667, 0.2188], ["Ga", 0.5, 0.5, 0.2188], ["Ga", 0.6667, 0.8333, 0.2188], ["Ga", 0.5, 0.0, 0.2188], ["Ga", 0.6667, 0.3333, 0.2188], ["Ga", 0.8333, 0.6667, 0.2188], ["Ga", 0.8333, 0.1667, 0.2188], ["N", 0.1667, 0.6667, 0.2322], ["N", 0.3333, 1.0, 0.2322], ["N", 0.1667, 0.1667, 0.2322], ["N", 0.3333, 0.5, 0.2322], ["N", 0.5, 0.8333, 0.2322], ["N", 0.5, 0.3333, 0.2322], ["N", 0.6667, 0.6667, 0.2322], ["N", 0.8333, 1.0, 0.2322], ["N", 0.6667, 0.1667, 0.2322], ["N", 0.8333, 0.5, 0.2322], ["N", 0.0, 0.8333, 0.2322], ["N", 1.0, 0.3333, 0.2322], ["H", 0.3333, 1.0, 0.2537], ["H", 0.1667, 0.1667, 0.2537], ["H", 0.3333, 0.5, 0.2537], ["H", 0.5, 0.8333, 0.2537], ["H", 0.6667, 0.6667, 0.2537], ["H", 0.6667, 0.1667, 0.2537], ["H", 0.8333, 0.5, 0.2537], ["H", 0.0, 0.8333, 0.2537], ["H", 1.0, 0.3333, 0.2537], ["O", 0.607, 0.1245, 0.9141], ["O", 0.0985, 0.8637, 0.7248], ["Ga", 0.0201, 0.0147, 0.8856], ["O", 0.8562, 0.8975, 0.6858], ["O", 0.1942, 0.785, 0.7678], ["O", 0.5297, 0.9786, 0.6269], ["Ga", 0.7265, 0.4478, 0.7885], ["Be", 0.4782, 0.3178, 0.6393], ["Ga", 0.97, 0.405, 0.8146], ["O", 0.5076, 0.4923, 0.965], ["O", 0.6454, 0.2554, 0.8471], ["N", 0.3363, 0.6592, 0.739], ["O", 0.7026, 0.0189, 0.7157], ["Ga", 0.1062, 0.1731, 0.7592], ["Ga", 0.5858, 0.1039, 0.8754], ["N", 0.1095, 0.8063, 0.958], ["Ga", 0.4888, 0.1983, 0.6918], ["Ga", 0.9598, 0.6701, 0.8326], ["O", 0.9741, 0.6268, 0.8704], ["Be", 0.1933, 0.7084, 0.7959], ["O", 0.5176, 0.0041, 0.7666], ["N", 0.509, 0.3472, 0.9229], ["Ga", 0.3193, 0.1149, 0.8528], ["N", 0.2844, 0.4749, 0.6841], ["O", 0.516, 0.8601, 0.9043], ["Ga", 0.0437, 0.9785, 0.7036], ["N", 0.6034, 0.7394, 0.7852], ["O", 0.8686, 0.9867, 0.8451], ["Ga", 0.3207, 0.4728, 0.6463], ["O", 0.5011, 0.4885, 0.7398], ["Ga", 0.7991, 0.2047, 0.6989], ["O", 0.1404, 0.7636, 0.8226], ["O", 0.1763, 0.846, 0.6277], ["Ga", 0.1889, 0.3123, 0.7053], ["Ga", 0.7859, 0.9163, 0.7203], ["O", 0.4285, 0.3041, 0.8637], ["Ga", 0.6433, 0.1619, 0.6412], ["O", 0.3681, 0.6493, 0.6279], ["Be", 0.9265, 0.3717, 0.651], ["O", 0.8847, 0.2136, 0.9588], ["Ga", 0.3649, 0.3264, 0.9472], ["N", 0.798, 0.2969, 0.7315], ["Ga", 0.5715, 0.9429, 0.9372], ["O", 0.0206, 0.5151, 0.6317], ["Ga", 0.7973, 0.099, 0.8345], ["N", 0.866, 0.7689, 0.8235], ["Ga", 0.3112, 0.8268, 0.8421], ["N", 0.007, 0.0084, 0.6318], ["O", 0.3002, 0.6784, 0.8638], ["Ga", 0.6308, 0.1792, 0.7511], ["Ga", 0.6195, 0.4058, 0.8478], ["O", 0.1221, 0.1519, 0.6813], ["O", 0.4818, 0.79, 0.6793], ["N", 0.67, 0.5627, 0.8716], ["O", 0.6869, 0.8286, 0.6306], ["O", 0.54, 0.3608, 0.6712], ["Ga", 0.0521, 0.5166, 0.883], ["N", 0.692, 0.3358, 0.9604], ["Ga", 0.4966, 0.6532, 0.7527], ["Ga", 0.5405, 0.8154, 0.8123], ["Ga", 0.1909, 0.0149, 0.6469], ["O", 0.5046, 0.2277, 0.7307], ["Ga", 0.4953, 0.4426, 0.8913], ["O", 0.8502, 0.5767, 0.9246], ["O", 0.5792, 0.762, 0.8509], ["O", 0.8617, 0.4915, 0.8167], ["Ga", 0.8418, 0.6442, 0.8908], ["O", 0.9719, 0.1413, 0.904], ["Ga", 0.5333, 0.1926, 0.9397], ["Ga", 0.2656, 0.56, 0.8307], ["Ga", 0.2191, 0.8739, 0.6959], ["O", 0.8078, 0.6551, 0.967], ["Ga", 0.5369, 0.13, 0.8161], ["Ga", 0.0518, 0.6874, 0.6498], ["Ga", 0.0268, 0.1712, 0.6514], ["O", 0.8548, 0.4275, 0.6735], ["O", 0.6156, 0.0074, 0.8206], ["N", 0.3477, 0.7377, 0.81], ["Be", 0.083, 0.7429, 0.7444], ["O", 0.1266, 0.0405, 0.8524], ["O", 0.9467, 0.258, 0.6726], ["Ga", 0.7333, 0.4972, 0.6646], ["O", 0.0675, 0.8671, 0.672], ["Ga", 0.668, 0.4907, 0.9469], ["Ga", 0.2724, 0.5179, 0.9316], ["Ga", 0.0218, 0.1811, 0.9417], ["Ga", 0.5378, 0.9587, 0.6963], ["O", 0.6565, 0.7387, 0.7276], ["Ga", 0.5185, 0.8126, 0.6417], ["O", 0.779, 0.5666, 0.7026], ["O", 0.3285, 0.1475, 0.9615], ["N", 0.4111, 0.0091, 0.8554], ["O", 0.1116, 0.528, 0.7898], ["O", 0.4865, 0.0167, 0.9606], ["Ga", 0.746, 0.7044, 0.7913], ["N", 0.2015, 0.3418, 0.9535], ["Ga", 0.8623, 0.3648, 0.9419], ["O", 0.9064, 0.3488, 0.9048], ["O", 0.0233, 0.0309, 0.9609], ["O", 0.6153, 0.3041, 0.6265], ["N", 0.8469, 0.6579, 0.6386], ["Ga", 0.4575, 0.7102, 0.8826], ["O", 0.8966, 0.2257, 0.8082], ["O", 0.3007, 0.3022, 0.7767], ["Be", 0.9358, 0.665, 0.952], ["O", 0.0406, 0.5886, 0.7329], ["O", 0.4629, 0.4512, 0.6287], ["Ga", 0.9986, 0.9746, 0.8214], ["O", 0.3366, 0.1722, 0.6285], ["O", 0.1672, 0.0477, 0.9092], ["O", 0.38, 0.9116, 0.7163], ["N", 0.6168, 0.1369, 0.6796], ["Ga", 0.3081, 0.6447, 0.6968], ["O", 0.1845, 0.7042, 0.6794], ["O", 0.1092, 0.3377, 0.7396], ["O", 0.9637, 0.0295, 0.7331], ["O", 0.323, 0.4364, 0.8317], ["Ga", 0.8723, 0.4726, 0.7154], ["O", 0.7628, 0.1242, 0.8715], ["Ga", 0.154, 0.9867, 0.9443], ["Ga", 0.3695, 0.8457, 0.7533], ["O", 0.8239, 0.233, 0.6271], ["O", 0.9905, 0.5294, 0.9628], ["Ga", 0.7522, 0.7769, 0.8545], ["O", 0.1571, 0.3276, 0.629], ["O", 0.4127, 0.5462, 0.9039], ["N", 0.793, 0.6039, 0.7652], ["O", 0.6396, 0.2588, 0.786], ["O", 0.5893, 0.4576, 0.8119], ["Ga", 0.6933, 0.593, 0.7326], ["Ga", 0.8602, 0.837, 0.6499], ["Be", 0.8764, 0.2031, 0.8933], ["N", 0.1708, 0.5853, 0.9133], ["O", 0.3106, 0.6579, 0.9615], ["O", 0.0763, 0.458, 0.8475], ["O", 0.037, 0.0563, 0.7885], ["Ga", 0.1666, 0.681, 0.944], ["O", 0.8744, 0.828, 0.8869], ["O", 0.3829, 0.1696, 0.8154], ["Ga", 0.3859, 0.3437, 0.811], ["Ga", 0.4004, 0.2999, 0.7461], ["Ga", 0.145, 0.5145, 0.7517], ["O", 0.3198, 0.053, 0.6785], ["O", 0.6674, 0.8917, 0.9606], ["O", 0.2334, 0.1964, 0.7278]]}, "definitions": "The barrier for holes is the channel's valence edge less the insulator's, and that for electrons is the insulator's conduction edge less the channel's. By our own rule, the glass's valence edge passes over one filled level for every 20 anions, which in oxides usually puts it 0.2 to 0.7 eV under the highest, and with nitrogen can put it further. Its conduction edge passes over up to as many empty levels that are spread over fewer than ten atoms.", "run_times": ["r²SCAN and HSE06 on the channel's crystal (4 atoms): 11 s on 16 vCPUs (Intel Xeon).", "melt, quench and vibrations of the glass with PET-MAD, 6 runs (132 atoms): 1,112 to 2,345 s each on 4 vCPUs (AMD EPYC, Intel Xeon).", "r²SCAN relaxation of the glass in the DFT code, 6 runs (132 atoms): 238 to 666 s each on 16 vCPUs (AMD EPYC).", "levels of the glass in the DFT code, once with HSE06 and twice with dielectric-dependent PBE0, 6 runs (132 atoms): 430 to 1,389 s each on 16 vCPUs (AMD EPYC, Intel Xeon).", "melt and quench of the insulator on the channel with PET-MAD, 10 runs (313 atoms): 888 to 1,749 s each on 16 vCPUs (AMD EPYC, Intel Xeon).", "r²SCAN relaxation of the stack in the DFT code, 10 runs (403 atoms): 403 to 1,010 s each on 16 vCPUs (AMD EPYC, Intel Xeon)."]}